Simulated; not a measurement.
{"formula": "Cr2O3", "space_group": "Ia-3", "property": "magnetic ground state among collinear orders", "method": {"name": "r²SCAN+U (U = 1 eV on Cr)", "program": "dft", "known_error": "On oxides and halides with a U in our tests, it told rightly whether a magnet has a net moment or is an antiferromagnet in 158 of 184, missed measured ordered moments by 0.3 μB on average, and gave an order to 10 of 11 that really have none. Its competing phases and elements may have used any of our builds. Put on one zero, their energies agreed within 0.13 meV per atom in nine of ten, but about one magnetic run in fifty ended in another state."}, "notes": ["The moments are spins alone, and a site's is that within a sphere whose radius is about 0.4 of its atom's shortest bond.", "A label such as Cr1 counts that element's sites, in the structure's order.", "In our tests on oxides, the gap in r²SCAN with a U missed measured ones by 0.5 eV on average, and was about as often too wide as too narrow."], "caution": "Some of these results are doubtful; see the notes after them.", "values": {"magnetic_order": "ferromagnetic", "kind_of_order_is_decided_in_this_method": true, "net_moment_μB_per_formula_unit": 6.0, "magnetisation_T": 1.39, "site_moments_μB": {"Cr1": 2.49, "Cr2": 2.46}, "list_of_orders": [{"order": "parallel spins", "energy_meV_per_magnetic_atom": 0}, {"order": "spins opposed in 1/4 of the Cr1–Cr2 pairs at 3.04 Å, 1/4 of the Cr2–Cr2 pairs at 3.06 Å and half of the Cr1–Cr1 pairs at 4.65 Å", "energy_meV_per_magnetic_atom": 5.2}, {"order": "spins opposed in 3/4 of the Cr1–Cr2 pairs at 3.04 Å, half of the Cr2–Cr2 pairs at 3.06 Å and half of the Cr1–Cr1 pairs at 4.65 Å", "energy_meV_per_magnetic_atom": 6.0}, {"order": "spins opposed in all of the Cr1–Cr2 pairs at 3.04 Å, none of the Cr2–Cr2 pairs at 3.06 Å and none of the Cr1–Cr1 pairs at 4.65 Å", "energy_meV_per_magnetic_atom": 8.1}]}, "structure": {"cell": {"a": 9.292}, "sites": [["Cr", "8a", 0, 0, 0], ["Cr", "24d", 0.2892, 0, 0.25], ["O", "48e", 0.0923, 0.1402, 0.6348]], "relaxed_in": "r²SCAN+U (U = 1 eV on Cr)", "starting_structure": "a calculated one from the Alexandria database"}, "ground_state": {"method": "r²SCAN+U", "program": "dft", "energy_above_hull_meV_per_atom": 65}, "notes_on_the_results": {"notes": ["By their coarse meshes of k-points, the list's energies can be several meV off.", "The crystal lies 65 meV per atom above another structure of this formula, a measured one (COD 9015000) in space group R-3c.", "This is the lowest state found from 11 collinear starts. The list's distances and energies, per Cr, are from rougher runs with fewer k-points, on the structure relaxed from parallel spins. With the two compared states relaxed and with the full k-points, the best other state of short period (spins opposed in 3/4 of the Cr1–Cr2 pairs at 3.04 Å, half of Cr2–Cr2 at 3.06 Å and half of Cr1–Cr1 at 4.65 Å) lies 4.9 meV per Cr higher. An order that turns over less often, as with two layers up and two down, or unevenly, as with one spin in four, lies closer to parallel spins, at +4.3 meV per Cr with the full k-points, but isn't counted as the best other state. The gap depends on the magnetic order: on the k-points of the final runs in r²SCAN+U, an order with opposed spins at +4.9 meV per Cr has a gap about 0.5 eV wider than the given order's. The list leaves out further states, from +7.9 up."]}}